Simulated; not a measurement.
{"formula": "Y2PdSn3", "space_group": "Cm", "property": "Bader charges", "method": {"name": "r²SCAN, with Bader's analysis of the density", "program": "our DFT code", "known_error": "In our tests on over 100 crystals, our DFT code's and VASP's mean charges of an element differed by 0.01 e in the median, and by about 0.3 e at most, in perchlorates, where our DFT code's match a calculation with all the electrons."}, "notes": ["Sites are numbered by element in the order of the structure's list, and are given only where an element's atoms differ by 0.05 e or more.", "A Bader charge is not an oxidation state: in a salt it's usually smaller, and in an alloy it also counts how the atoms share the space.", "Our own script averages the atoms' charges, and gives any maximum of the density on a bond between two like atoms of a non-metal or metalloid to those atoms.", "Electrons between the atoms, as in an electride, count as an atom's unless the density has a maximum there.", "The values leave out spin–orbit coupling."], "values": {"mean_charges_e": {"Y": 1.57, "Pd": -1.13, "Sn": -0.67}, "charges_of_unlike_sites_e": {"Sn1": -0.76, "Sn2": -0.75, "Sn3": -0.5}, "mean_basin_volumes_Å3": {"Y": 17.5, "Pd": 24.4, "Sn": 28.6}}, "structure": {"cell": {"a": 11.289, "b": 4.576, "c": 7.243, "beta": 129.08}, "sites": [["Y", "2a", 0, 0, 0], ["Y", "2a", 0.1252, 0, 0.6137], ["Pd", "2a", 0.3903, 0, 0.5681], ["Sn", "2a", 0.4075, 0, 0.2077], ["Sn", "2a", 0.6807, 0, 0.951], ["Sn", "2a", 0.7427, 0, 0.4311]], "relaxed_in": "r²SCAN", "starting_structure": "a calculated one from the Alexandria database"}, "ground_state": {"method": "r²SCAN", "program": "our DFT code", "energy_above_hull_meV_per_atom": 85, "magnetic_order": "none"}, "run_times": {"this_property": ["Our DFT code, r²SCAN single point with Bader charges (6 atoms, 648 k-points): 40 s on 4 vCPUs (AMD EPYC)."]}}